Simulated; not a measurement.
{"formula": "MnSn2F11", "space_group": "C2", "property": "Mössbauer parameters", "of": {"nucleus": "119Sn"}, "method": {"name": "r²SCAN", "program": "dft", "known_error": "In our tests its isomer shifts missed 27 measured ones by 0.12 mm/s on average, and its splittings were typically a quarter off, and too large for tin(II)."}, "notes": ["The parameters are for atoms at rest. Velocities are for the γ ray of 23.87 keV. They are calculated without the U, on the structure and in the magnetic order that r²SCAN+U gave. The splitting has the sign of eQVzz, for the excited level's tabulated quadrupole moment Q of −132 mb (Stone, IAEA, INDC(NDS)-0833, 2021). A site's number counts its element's sites in the structure's order.", "The hyperfine field rests on the calculated magnetic order, leaves out its orbital and dipolar parts, and isn't given as a value. At Sb in Pd₂MnSb it was 15% too large (Phys. Rev. C 13, OSTI 7362589).", "The isomer shift is against CaSnO₃ or SnO₂, from the density at the nucleus by a straight line that is fitted to the measured shifts of 27 sites. How well it ranks similar crystals hasn't been tested.", "Spin–orbit coupling is left out, which can move the gradients at and beside Sn. In our tests it moved some heavy elements' by next to nothing, and Bi's in Bi₂Se₃ by over half.", "The gradients are those of the magnetic state, whose order, uneven filling of the orbitals or slight distortion can give a site a gradient or an asymmetry that the structure's symmetry forbids.", "The remaining notes are on the crystal's structure and ground state.", "In our tests on five chlorides and bromides, the gap in r²SCAN with a U was up to 1.5 eV too narrow. We have tested no fluoride, whose gap may be several eV too narrow.", "r²SCAN+U can choose the wrong magnetic order, or give one to a crystal that really has none."], "caution": "The crystal's structure or ground state is in some doubt; see the notes after the results.", "values": {"sites": {"Sn1": {"isomer_shift_mm_per_s": -0.33, "quadrupole_splitting_mm_per_s": 0.91, "Vzz_1e21_V_per_m2": -10.5, "asymmetry": 0.51, "Vzz_axis": "at 13° to its shortest bond (to F)", "contact_hyperfine_field_T": null}, "Sn2": {"isomer_shift_mm_per_s": -0.34, "quadrupole_splitting_mm_per_s": 0.76, "Vzz_1e21_V_per_m2": -9.03, "asymmetry": 0.35, "Vzz_axis": "towards a neighbouring F", "contact_hyperfine_field_T": null}}, "mean_isomer_shift_mm_per_s": -0.33}, "structure": {"cell": {"a": 13.084, "b": 7.839, "c": 9.233, "beta": 131.18}, "sites": [["Mn", "2a", 0, 0, 0], ["Mn", "2b", 0, 0.3288, 0.5], ["Sn", "4c", 0.2304, 0.7888, 0.9376], ["Sn", "4c", 0.2494, 0.4886, 0.4442], ["F", "4c", 0.0547, 0.7025, 0.7313], ["F", "4c", 0.0784, 0.4929, 0.1918], ["F", "4c", 0.0906, 0.0059, 0.2569], ["F", "4c", 0.1064, 0.1267, 0.5224], ["F", "4c", 0.1022, 0.3284, 0.7626], ["F", "4c", 0.1132, 0.1912, 0.0254], ["F", "4c", 0.1396, 0.8472, 0.0481], ["F", "4c", 0.1434, 0.465, 0.5383], ["F", "4c", 0.1982, 0.8578, 0.6933], ["F", "4c", 0.2147, 0.7411, 0.467], ["F", "4c", 0.2522, 0.5464, 0.0527]], "relaxed_in": "r²SCAN+U (U = 1.7 eV on Mn)", "starting_structure": "a calculated one from the Alexandria database"}, "ground_state": {"method": "r²SCAN+U", "program": "dft", "energy_above_hull_meV_per_atom": 67, "magnetic_order": "ferromagnetic"}, "notes_on_the_results": {"notes": ["At Sn1 the calculation gives a contact hyperfine field of +14.2 T, counted as positive along the crystal's net spin moment.", "At Sn2 the calculation gives a contact hyperfine field of +13.5 T, counted as positive along the crystal's net spin moment.", "By Löwdin's projections, Sn1's valence shell holds 0.71 s and 1.19 p electrons, of which the p orbital along the axis of Vzz holds 0.39 electrons, and the two across it 0.40 each on average; Sn2's valence shell holds 0.71 s and 1.20 p electrons, of which the p orbital along the axis of Vzz holds 0.39 electrons, and the two across it 0.40 each on average. These counts move charge from anions to cations, so they compare only between sites with like neighbours, and to about 0.03 electron. In our tests an imbalance of under 0.2 electron followed the gradient poorly. In a few test crystals an s electron was worth about +3.6 mm/s of shift, and a p electron −0.4.", "The remaining notes are on the crystal's structure and ground state.", "The electrons with a U may settle in several states, and this is the lowest that a search found in this cell."]}, "run_times": {"this_property": ["r²SCAN single point, 3 runs (28 atoms, spin-polarised): from 34 s (3×3×3 k-mesh) to 93 s (108 k-points) on 16 vCPUs (AMD EPYC), summing to 3.2 min.", "r²SCAN single point with electric field gradients (28 atoms, 108 k-points, spin-polarised): 65 s on 16 vCPUs (AMD EPYC).", "Together these used 69 vCPU-minutes."]}}